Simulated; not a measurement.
{"formula": "Ti7V6", "space_group": "R-3m", "property": "relaxed structure and formation energy", "method": {"name": "r²SCAN", "program": "dft", "known_error": "On magnetic metals in our tests, it missed measured formation enthalpies by 0.08 eV per atom and volumes by 2% on average. Its competing phases and elements may have used any of our builds. Put on one zero, their energies agreed within 0.13 meV per atom in nine of ten, but about one magnetic run in fifty ended in another state."}, "notes": ["A learned potential took the relaxation's first steps, and DFT finished it. No distortion of lower symmetry was looked for, except any that an order of spins or orbitals brings, so the crystal may be unstable against one.", "The hull is built from a list of measured and predicted phases of these elements, in the same method. Most of those were relaxed by a learned potential and then loosely by DFT, which in a few left the potential's cell as it was.", "In our tests the cohesive energies of 22 transition metals missed by 0.4 eV per atom on average, and a compound carries its elements' errors in proportion.", "The states at the Fermi level are averaged over about 0.1 eV.", "A label such as Ti1 counts that element's sites, in the structure's order.", "The formation energy is relative to ω-Ti (lower in r²SCAN than its usual form) and bcc V.", "Our list of phases has no other structure of this formula, so none was compared.", "r²SCAN can give a metal moments that are too large, or that the real one lacks, and can choose the wrong order."], "values": {"formation_energy_eV_per_atom": 0.14, "energy_above_hull_meV_per_atom": 152, "cohesive_energy_eV_per_atom": 4.54, "band_gap_eV": 0.0, "states_at_fermi_level_per_eV_per_atom": 1.49, "unenhanced_sommerfeld_coefficient_mJ_per_K2_per_mol_of_atoms": 3.51, "density_g_per_cm3": 5.27, "volume_Å3_per_atom": 15.52, "magnetic_order": "ferromagnetic", "kind_of_order_is_decided_in_this_method": true, "net_moment_μB_per_formula_unit": 4.26, "dimensions_of_bonding": 3, "is_polar": false, "nearest_neighbours_Å": {"V–V": 2.43, "Ti–Ti": 2.49, "Ti–V": 2.66}, "neighbours": {"Ti1": "6 V at 2.66 Å and 6 Ti at 2.89 Å [icosahedron]", "Ti2": "9 Ti (3 at 2.84 and 6 at 3.10 Å) and 6 V (3 at 2.94 and 3 at 2.95 Å)", "Ti3": "7 Ti (3 at 2.89 and 4 at 3.04 Å) and 9 V (6 at 2.99 and 3 at 3.12 Å)", "Ti4": "8 Ti (1 at 2.49, 1 at 3.04 and 6 at 3.10 Å) and 6 V at 2.80 Å", "V": "4 V (2 at 2.43 and 2 at 2.48 Å) and 8 Ti at 2.66 to 3.12 Å [icosahedron]"}, "lowest_mixture_of_other_formulas": [{"formula": "TiV2", "space_group": "I4/mmm", "share_of_atoms": 0.692, "formation_energy_eV_per_atom": -0.016, "structure_is_from": "Alexandria"}, {"formula": "Ti", "share_of_atoms": 0.308}], "energy_above_that_mixture_meV_per_atom": 152}, "structure": {"cell": {"a": 4.912, "c": 28.962}, "sites": [["Ti", "3a", 0, 0, 0], ["Ti", "6c", 0, 0, 0.1666], ["Ti", "6c", 0, 0, 0.3521], ["Ti", "6c", 0, 0, 0.4569], ["V", "18h", 0.1648, 0.8352, 0.7441]], "relaxed_in": "r²SCAN", "before_relaxation": {"source": "a calculated one from the Open Quantum Materials Database", "space_group": "R-3m", "cell": {"a": 4.866, "c": 28.969}, "sites": [["Ti", "3a", 0, 0, 0], ["Ti", "6c", 0, 0, 0.1664], ["Ti", "6c", 0, 0, 0.3514], ["Ti", "6c", 0, 0, 0.4578], ["V", "18h", 0.1644, 0.8356, 0.7438]]}}, "run_times": {"relaxation_and_ground_state": ["The learned potential PET-OMat, first guess at the structure, which DFT may not use (13 atoms): 13 s on 4 vCPUs (AMD EPYC).", "r²SCAN single point, 12 runs (13 atoms): from 16 s (196 k-points, light settings) to 1.9 min (196 k-points, spin-polarised, light settings) on 4 vCPUs (Intel Xeon), summing to 10 min.", "r²SCAN single point, 6 runs (spin-polarised): from 18 s (26 atoms, 98 k-points, light settings) to 93 s (26 atoms, 100 k-points, light settings) on 16 vCPUs (Intel Xeon), summing to 4.5 min.", "r²SCAN relaxation, 3 runs (13 atoms, 242 k-points, spin-polarised): from 47 s (6 steps) to 57 s (5 steps) on 16 vCPUs (Intel Xeon), summing to 2.5 min.", "r²SCAN single point, 9 runs (26 atoms, spin-polarised, light settings): from 60 s (98 k-points) to 6.5 min (100 k-points) on 16 vCPUs (Intel Xeon), summing to 28 min.", "r²SCAN single point with band energies (13 atoms, 500 k-points, bands at 150 k-points, spin-polarised): 78 s on 16 vCPUs (Intel Xeon).", "Together these used 10 vCPU-hours."]}}